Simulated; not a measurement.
{"formula": "Y2As", "space_group": "Cmcm", "property": "Bader charges", "method": {"name": "r²SCAN+rVV10, with Bader's analysis of the density", "program": "our DFT code", "known_error": "In our tests on over 100 crystals, our DFT code's and VASP's mean charges of an element differed by 0.01 e in the median, and by about 0.3 e at most, in perchlorates, where our DFT code's match a calculation with all the electrons."}, "notes": ["Sites are numbered by element in the order of the structure's list, and are given only where an element's atoms differ by 0.05 e or more.", "A Bader charge is not an oxidation state: in a salt it's usually smaller, and in an alloy it also counts how the atoms share the space.", "Our own script averages the atoms' charges, and gives any maximum of the density on a bond between two like atoms of a non-metal or metalloid to those atoms.", "Electrons between the atoms, as in an electride, count as an atom's unless the density has a maximum there."], "caution": "The crystal's structure or ground state is in some doubt; see the notes after the results.", "values": {"mean_charges_e": {"Y": 1.09, "As": -2.17}, "charges_of_unlike_sites_e": {"Y1": 0.76, "Y2": 1.41}, "mean_basin_volumes_Å3": {"Y": 21.2, "As": 34.0}}, "structure": {"cell": {"a": 3.932, "b": 12.934, "c": 6.012}, "sites": [["Y", "4a", 0, 0, 0], ["Y", "4c", 0, 0.2919, 0.25], ["As", "4c", 0, 0.6316, 0.25]], "relaxed_in": "r²SCAN+rVV10", "starting_structure": "a calculated one from the Alexandria database"}, "ground_state": {"method": "r²SCAN+rVV10", "program": "our DFT code", "energy_above_hull_meV_per_atom": 124, "magnetic_order": "ferromagnetic"}, "notes_on_the_results": {"notes": ["The remaining notes are on the crystal's structure and ground state.", "DFT often gives a metal weak moments that the real one lacks, so this one's may not be real."]}, "run_times": {"this_property": ["Our DFT code, r²SCAN+rVV10 single point with Bader charges (6 atoms, 640 k-points, spin-polarised): 41 s on 16 vCPUs (Intel Xeon)."]}}